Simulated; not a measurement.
{"formula": "KBiSn2F8", "space_group": "P2/m", "property": "band gap", "method": {"name": "HSE06, without phonons or spin–orbit coupling, but for the values that name the coupling", "program": "dft", "known_error": "In our tests on 56 compounds of Tl, Pb or Bi, HSE06 without spin–orbit coupling missed the measured gap by 0.5 eV on average, and was usually too wide."}, "notes": ["The change that spin–orbit coupling makes to the gap is from HSE06 made self-consistent with it.", "In our tests on 16 gaps under 4 eV, HSE06 with the coupling was 0.2 eV narrower than measured on average, and it can be 1 eV narrower in an ionic crystal.", "Coordinates of k are in the reciprocal axes of the conventional cell."], "caution": "The crystal's structure or ground state is in some doubt; see the notes after the results.", "structure": {"cell": {"a": 6.167, "b": 4.213, "c": 7.465, "beta": 91.28}, "sites": [["K", "1a", 0, 0, 0], ["Bi", "1c", 0, 0, 0.5], ["Sn", "2n", 0.4603, 0.5, 0.7471], ["F", "2m", 0.2495, 0, 0.2891], ["F", "2m", 0.2955, 0, 0.7323], ["F", "2n", 0.0985, 0.5, 0.6456], ["F", "2n", 0.2928, 0.5, 0.9891]], "relaxed_in": "r²SCAN+rVV10", "starting_structure": "a calculated one from the Alexandria database"}, "values": {"band_gap_eV": 4.05, "gap_type": "direct", "valence_top_at": "zone-boundary point k = (0.5, 0.5, 0)", "conduction_bottom_at": "zone-boundary point k = (0.5, 0.5, 0)", "least_direct_gap_eV": 4.05, "band_gap_with_spin_orbit_eV": 3.3, "least_direct_gap_with_spin_orbit_eV": 3.3}, "ground_state": {"method": "r²SCAN+rVV10", "program": "dft", "energy_above_hull_meV_per_atom": 71, "band_gap_eV": 3.34, "band_gap_with_spin_orbit_eV": 2.63, "magnetic_order": "none"}, "notes_on_the_results": {"notes": ["The valence bands are as high at the zone-boundary point k = (0, 0.5, 0), to within 0.01 eV.", "The remaining notes are on the crystal's structure and ground state.", "The crystal's relaxation moved far from the starting structure."]}, "run_times": {"this_property": ["HSE06 single point with band energies, 2 runs (12 atoms): 11 s (24 k-points, bands at 1 k-point) and 20 s (45 k-points, bands at 9 k-points) on 16 vCPUs (Intel Xeon).", "HSE06+SOC single point with band energies (12 atoms, 24 k-points, bands at 1 k-point): 74 s on 16 vCPUs (Intel Xeon).", "Together these used 28 vCPU-minutes."]}}